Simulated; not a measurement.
{"formula": "Y2Tc2O7", "space_group": "Fd-3m", "property": "relaxed structure and formation energy", "method": {"name": "r²SCAN", "program": "dft", "known_error": "On oxides and halides in our tests, it missed measured formation enthalpies by 0.07 eV per atom and volumes by 1% on average. Its competing phases and elements may have used any of our builds. Put on one zero, their energies agreed within 0.13 meV per atom in nine of ten, but about one magnetic run in fifty ended in another state."}, "notes": ["A learned potential took the relaxation's first steps, and DFT finished it. No distortion of lower symmetry was looked for, except any that an order of spins or orbitals brings, so the crystal may be unstable against one.", "The hull is built from a list of measured and predicted phases of these elements, in the same method. Most of those were relaxed by a learned potential and then loosely by DFT, which in a few left the potential's cell as it was.", "In our tests the cohesive energies of 22 transition metals missed by 0.4 eV per atom on average, and a compound carries its elements' errors in proportion.", "The density takes Tc's mass number as 98.", "A label such as O1 counts that element's sites, in the structure's order.", "The formation energy is relative to hcp Y (ferromagnetic in r²SCAN, unlike the real metal; the moments lower that metal by about 40 meV per Y atom), hcp Tc and O₂ molecules.", "Our list of phases has no other structure of this formula, so none was compared.", "Technetium has no stable isotope, so this crystal is radioactive.", "Its gap is called direct or indirect in the zone of the magnetic cell, which is twice as large as the crystal's primitive cell and folds its bands.", "r²SCAN can choose the wrong magnetic order, or give one to a crystal that really has none."], "caution": "Some of these results are doubtful; see the notes after them.", "values": {"formation_energy_eV_per_atom": -2.747, "energy_above_hull_meV_per_atom": 0, "cohesive_energy_eV_per_atom": 6.44, "band_gap_eV": 1.51, "gap_is_direct": false, "least_direct_gap_eV": 1.54, "density_g_per_cm3": 6.04, "volume_Å3_per_atom": 12.13, "magnetic_order": "antiferromagnetic", "kind_of_order_is_decided_in_this_method": true, "net_moment_μB_per_formula_unit": 0.0, "dimensions_of_bonding": 3, "is_polar": false, "nearest_neighbours_Å": {"Tc–O": 2.01, "Y–O": 2.21}, "neighbours": {"Y": "8 O (2 at 2.21 and 6 at 2.46 Å)", "Tc": "6 O at 2.01 Å [TcO₆ octahedron, angles 81 to 99°]", "O1": "4 Y at 2.21 Å", "O2": "2 Tc at 2.01 Å (128° apart) and 2 Y at 2.46 Å"}, "shortest_distances_of_other_pairs_Å": {"Y–Y": 3.61, "Y–Tc": 3.61, "Tc–Tc": 3.61}, "lowest_mixture_of_other_formulas": [{"formula": "Y2TcO5", "space_group": "C2/m", "share_of_atoms": 0.727, "formation_energy_eV_per_atom": -3.111, "structure_is_from": "our own calculations"}, {"formula": "TcO2", "space_group": "P2_1/c", "share_of_atoms": 0.273, "formation_energy_eV_per_atom": -1.667, "structure_is_from": "the Materials Project"}], "energy_above_that_mixture_meV_per_atom": -30}, "structure": {"origin_choice": 2, "cell": {"a": 10.221}, "sites": [["Y", "16c", 0, 0, 0], ["Tc", "16d", 0.5, 0.5, 0.5], ["O", "8a", 0.125, 0.125, 0.125], ["O", "48f", 0.4137, 0.125, 0.125]], "relaxed_in": "r²SCAN", "before_relaxation": {"source": "a guess, made by putting other elements into another crystal's structure, and relaxing or resizing it with learned potentials", "space_group": "Fd-3m", "origin_choice": 2, "cell": {"a": 10.16}, "sites": [["Y", "16c", 0, 0, 0], ["Tc", "16d", 0.5, 0.5, 0.5], ["O", "8a", 0.125, 0.125, 0.125], ["O", "48f", 0.4163, 0.125, 0.125]]}}, "notes_on_the_results": {"notes": ["Through its 8 O, Y shares edges with 6 Y and 6 Tc. Through its 6 O, Tc shares edges with 6 Y, and corners with 6 Tc (Tc–O–Tc 128°).", "The relaxed crystal is itself among the listed phases, one built by analogy with a form of Sm₂Tc₂O₇.", "In its magnetic order, a distortion shifts atoms by up to 0.02 Å, which is averaged out in the structure that is given.", "Without a U, the gap in r²SCAN of a compound with moments on an open d shell can be several times too narrow."]}, "run_times": {"relaxation_and_ground_state": ["The learned potential PET-MAD, first guess at the structure, which DFT may not use (22 atoms): 9 s on 4 vCPUs (Intel Xeon).", "r²SCAN single point, 6 runs (22 atoms): from 7 s (4×4×4 k-mesh, light settings) to 29 s (4×4×4 k-mesh, spin-polarised, light settings) on 4 vCPUs (Intel Xeon), summing to 1.9 min.", "r²SCAN single point, 4 runs (44 atoms, spin-polarised): from 18 s (32 k-points, light settings) to 24 s (72 k-points) on 16 vCPUs (Intel Xeon), summing to 85 s.", "r²SCAN relaxation, 2 runs (spin-polarised, 6 steps): 9 s (22 atoms, 4×4×4 k-mesh) and 24 s (44 atoms, 36 k-points) on 16 vCPUs (Intel Xeon).", "r²SCAN single point with band energies, 2 runs (44 atoms, 72 k-points, spin-polarised): 36 s (bands at 6 k-points) and 56 s (bands at 29 k-points) on 16 vCPUs (Intel Xeon).", "Together these used 64 vCPU-minutes."]}}